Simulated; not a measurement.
{"formula": "CaIr2Ge2", "space_group": "P4/nmm", "property": "band gap", "method": {"name": "HSE06, without phonons or spin–orbit coupling", "program": "dft", "known_error": "In our tests HSE06 closed several narrow gaps, of up to 0.3 eV, and an optical one of 0.75 eV. A zero can also be false where the real crystal has a lower symmetry."}, "caution": "The crystal's structure or ground state is in some doubt; see the notes after the results.", "values": {"band_gap_eV": 0.0, "band_gap_with_spin_orbit_eV": null}, "structure": {"origin_choice": 2, "cell": {"a": 4.202, "c": 10.18}, "sites": [["Ca", "2c", 0.25, 0.25, 0.2479], ["Ir", "2a", 0.75, 0.25, 0], ["Ir", "2c", 0.25, 0.25, 0.6289], ["Ge", "2b", 0.75, 0.25, 0.5], ["Ge", "2c", 0.25, 0.25, 0.871]], "relaxed_in": "r²SCAN", "starting_structure": "a calculated one from the Alexandria database"}, "ground_state": {"method": "r²SCAN", "program": "dft", "energy_above_hull_meV_per_atom": 41, "band_gap_eV": 0.0, "band_gap_with_spin_orbit_eV": 0.0, "magnetic_order": "none"}, "notes_on_the_results": {"notes": ["HSE06 with spin–orbit coupling wasn't run, since so plain a metal would have no gap with it either.", "The remaining notes are on the crystal's structure and ground state.", "The crystal lies 41 meV per atom above another structure of this formula, one from the Materials Project in space group I4/mmm."]}, "run_times": {"this_property": ["HSE06 single point with band energies (10 atoms, 147 k-points, bands at 10 k-points): 55 s on 16 vCPUs (Intel Xeon)."]}}